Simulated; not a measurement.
{"material": "amorphous Si₅₁Al₄₉ oxynitride with 47% N", "family": "silicate glasses and oxynitrides", "design": {"base": "Si", "second": "Al", "second_percent": 49, "third": null, "third_percent": 0, "fourth": null, "fourth_percent": 0, "nitrogen": 47}, "nominal_atomic_percent": {"Al": 20.24, "N": 27.59, "O": 31.11, "Si": 21.07}, "method": "One cell of this glass, which learned potentials quenched from the melt and DFT then relaxed. One cell's values scatter about the glass's. Springs kept the hot anions from pairing. So fast a quench leaves more disorder than a real glass has, and the composition may really crystallise or unmix. VASP then calculated the cells in r²SCAN+rVV10 at one k-point, without spin. A cell counts as relaxed if no force is over 0.15 eV/Å. A learned potential proposes how the ions follow a strain or a field, and directions in which it slides are pinned. That can leave one cell's modulus a fifth too high. The moduli are Voigt's averages, an upper bound. Neighbours are counted within 1.32 times the cation's usual distance to its three nearest anions, and their means are over the cations. The mean bond length averages each kind of bond's median. The formation energy is from the elements' crystals and molecules, whose runs had their own cutoff and k-meshes, with no correction. The electrons' responses are plain r²SCAN's. The spectrum is of independent electrons on a finer mesh, with the empty bands raised by HSE06's shift. Tauc's line is fitted where α is 30,000 to 200,000 per cm, and no gap is given where it ends well below the cells' lowest transitions. The index is at 633 nm, from ε∞ in a finite field, with that spectrum's dispersion.", "check_against_measurements": {"summary": "Against measurements on dense films and bulk glasses of oxides and oxynitrides, this method's mean error, and its root-mean-square error in a change, were: density 1% low and 5% (45 cases); Young's modulus 18% low and 21% (29 cases); index 1% high and 3% (34 cases); dielectric constant κ 3% low and 37% (76 cases); Tauc gap 13% low and 23% (31 cases, and 1 with no value). Over amorphous materials of all sorts, they were 1% high and 2% for 50 bond lengths, and 1% high and 13% for 53 coordination numbers. No formation energy or thermal conductivity was compared.", "properties": {"density": {"bar": "met", "least_change_taken_as_resolved": "12%"}, "Young's modulus": {"bar": "missed, with an error in a change of 21% (23% among films), against a bar of 11% and 64% for predicting no change", "least_change_taken_as_resolved": "26%"}, "refractive index": {"bar": "missed, with an error in a change of 4.1% among films, against a bar of 3.5% and 19% for predicting no change", "least_change_taken_as_resolved": "7%"}, "dielectric constant κ": {"bar": "missed, with an error in a change of 37% (45% among films), against a bar of 15% and 90% for predicting no change", "least_change_taken_as_resolved": "57%"}, "Tauc gap": {"bar": "missed, with an error in a change of 23%, against a bar of 9% and 39% for predicting no change", "least_change_taken_as_resolved": "26%"}, "mean bond length": {"bar": "missed, with an error in a change of 2.7% among films, against a bar of 2% and 22% for predicting no change", "least_change_taken_as_resolved": "4%"}, "mean coordination number": {"bar": "missed, with an error in a change of 13% (15% among films), against a bar of 10% and 69% for predicting no change", "least_change_taken_as_resolved": "17%"}}}, "atoms_in_the_cell": {"Al": 21, "N": 29, "O": 32, "Si": 22}, "density_g_per_cm3": 3.062, "youngs_modulus_gpa": 194.188, "mean_coordination": 4.233, "mean_bond_length_angstrom": 1.788, "formation_energy_ev_per_atom": -2.114, "bulk_modulus_gpa": 134.147, "shear_modulus_gpa": 77.136, "failures": [], "structure_from_the_learned_potential": {"cubic_cell_side_angstrom": 10.451, "positions_angstrom": {"Al": [[9.689, 4.845, 4.426], [6.107, 9.921, 1.001], [2.317, 7.434, 3.016], [0.559, 7.031, 5.823], [5.033, 1.633, 8.397], [10.33, 6.156, 9.457], [0.396, 3.166, 2.011], [2.808, 9.87, 1.447], [4.404, 0.554, 5.837], [8.416, 1.094, 8.643], [5.727, 4.981, 0.729], [5.379, 7.57, 3.819], [1.44, 7.791, 0.485], [8.998, 8.987, 9.847], [7.114, 5.241, 3.111], [8.333, 1.837, 5.486], [10.437, 3.538, 9.618], [1.905, 4.812, 3.859], [7.07, 6.473, 9.363], [4.074, 3.969, 6.408], [2.258, 2.05, 10.176]], "N": [[7.896, 5.421, 4.871], [7.97, 9.638, 8.306], [4.683, 7.39, 5.565], [5.557, 5.067, 6.631], [4.101, 1.941, 9.952], [8.833, 7.219, 9.092], [1.449, 3.606, 0.475], [6.873, 3.916, 1.894], [8.171, 6.49, 2.21], [4.136, 7.086, 8.403], [1.56, 7.547, 7.394], [6.618, 4.739, 9.568], [5.49, 9.282, 9.776], [6.578, 7.616, 7.729], [1.242, 2.537, 6.335], [6.331, 8.832, 2.585], [0.796, 5.124, 5.449], [1.642, 0.732, 0.853], [6.509, 1.326, 1.087], [3.054, 9.677, 6.071], [1.807, 6.23, 9.84], [9.263, 7.591, 6.382], [8.123, 0.434, 4.115], [1.617, 2.953, 3.457], [9.239, 2.077, 2.065], [2.319, 5.785, 2.326], [9.225, 1.47, 7.063], [2.73, 4.826, 7.406], [10.171, 4.707, 2.693]], "O": [[4.346, 2.226, 6.868], [3.223, 8.363, 0.399], [9.931, 6.897, 4.192], [0.855, 10.312, 7.444], [5.6, 6.071, 3.008], [3.773, 8.396, 3.501], [8.79, 2.813, 9.461], [10.384, 6.987, 0.898], [4.104, 2.671, 2.198], [0.191, 4.649, 8.18], [9.587, 3.0, 4.751], [9.352, 0.407, 10.065], [6.247, 6.838, 0.489], [8.028, 4.293, 7.389], [7.276, 8.139, 4.679], [6.952, 2.944, 5.455], [1.628, 8.689, 2.076], [6.772, 2.088, 8.518], [0.272, 0.815, 4.164], [1.946, 7.522, 4.75], [7.782, 8.904, 0.651], [4.019, 4.879, 0.43], [3.539, 4.011, 4.609], [9.55, 4.922, 0.083], [5.425, 0.051, 7.488], [3.645, 1.321, 4.431], [5.675, 10.178, 4.891], [0.372, 9.047, 10.166], [4.395, 0.138, 1.546], [0.909, 2.084, 8.875], [9.858, 9.985, 2.009], [2.971, 9.554, 8.717]], "Si": [[1.215, 4.246, 6.873], [8.323, 8.014, 7.644], [0.656, 2.289, 4.734], [9.455, 0.665, 3.087], [4.782, 1.699, 1.05], [9.565, 5.779, 1.585], [6.921, 9.702, 4.042], [7.626, 2.47, 1.64], [3.369, 8.336, 5.166], [7.202, 7.681, 1.591], [2.57, 6.355, 8.232], [6.28, 9.348, 8.29], [4.025, 8.52, 9.429], [8.518, 7.114, 4.951], [5.207, 6.728, 7.017], [0.162, 10.45, 0.618], [7.041, 4.441, 6.085], [0.419, 1.421, 7.392], [7.487, 3.602, 8.778], [3.351, 2.632, 3.644], [2.073, 9.237, 7.392], [2.458, 5.089, 0.714]]}}, "structure_relaxed_by_dft": {"cubic_cell_side_angstrom": 10.447, "positions_angstrom": {"Al": [[9.67, 4.825, 4.441], [6.11, 9.92, 0.995], [2.353, 7.441, 3.007], [0.56, 7.029, 5.803], [5.025, 1.628, 8.388], [10.324, 6.15, 9.474], [0.39, 3.163, 2.006], [2.813, 9.868, 1.46], [4.396, 0.558, 5.83], [8.413, 1.091, 8.641], [5.727, 4.979, 0.719], [5.392, 7.584, 3.841], [1.441, 7.784, 0.496], [8.997, 8.986, 9.845], [7.102, 5.248, 3.11], [8.329, 1.832, 5.484], [10.427, 3.534, 9.623], [1.855, 4.823, 3.831], [7.065, 6.471, 9.355], [4.065, 3.968, 6.397], [2.258, 2.051, 10.173]], "N": [[7.891, 5.42, 4.872], [7.968, 9.632, 8.3], [4.681, 7.389, 5.573], [5.551, 5.061, 6.625], [4.099, 1.943, 9.943], [8.834, 7.212, 9.09], [1.454, 3.608, 0.477], [6.873, 3.925, 1.893], [8.173, 6.495, 2.223], [4.138, 7.076, 8.406], [1.567, 7.544, 7.372], [6.611, 4.739, 9.558], [5.489, 9.281, 9.769], [6.581, 7.604, 7.728], [1.24, 2.534, 6.336], [6.336, 8.839, 2.584], [0.778, 5.119, 5.456], [1.648, 0.73, 0.854], [6.507, 1.331, 1.085], [3.039, 9.685, 6.062], [1.799, 6.233, 9.831], [9.26, 7.589, 6.375], [8.122, 0.44, 4.105], [1.617, 2.945, 3.451], [9.241, 2.075, 2.055], [2.319, 5.794, 2.308], [9.217, 1.472, 7.058], [2.725, 4.822, 7.403], [10.196, 4.711, 2.716]], "O": [[4.34, 2.226, 6.858], [3.224, 8.357, 0.407], [9.934, 6.914, 4.187], [0.846, 10.304, 7.451], [5.599, 6.09, 3.016], [3.79, 8.414, 3.507], [8.784, 2.811, 9.464], [10.38, 6.986, 0.907], [4.097, 2.672, 2.192], [0.192, 4.649, 8.19], [9.586, 2.992, 4.749], [9.353, 0.401, 10.058], [6.25, 6.828, 0.493], [8.025, 4.289, 7.382], [7.269, 8.14, 4.677], [6.946, 2.937, 5.446], [1.63, 8.691, 2.082], [6.763, 2.08, 8.52], [0.277, 0.802, 4.162], [1.963, 7.498, 4.738], [7.776, 8.903, 0.648], [4.019, 4.887, 0.416], [3.522, 4.016, 4.609], [9.559, 4.912, 0.11], [5.418, 0.043, 7.473], [3.646, 1.325, 4.425], [5.674, 10.18, 4.89], [0.375, 9.031, 10.157], [4.399, 0.136, 1.544], [0.907, 2.087, 8.876], [9.855, 9.972, 2.005], [2.964, 9.536, 8.715]], "Si": [[1.209, 4.242, 6.874], [8.322, 8.006, 7.642], [0.663, 2.277, 4.733], [9.457, 0.66, 3.079], [4.781, 1.7, 1.042], [9.57, 5.781, 1.608], [6.917, 9.709, 4.032], [7.62, 2.472, 1.65], [3.367, 8.337, 5.171], [7.197, 7.675, 1.596], [2.565, 6.353, 8.222], [6.278, 9.343, 8.284], [4.025, 8.511, 9.428], [8.516, 7.116, 4.944], [5.202, 6.716, 7.019], [0.172, 10.441, 0.616], [7.032, 4.434, 6.081], [0.413, 1.418, 7.391], [7.481, 3.598, 8.776], [3.346, 2.639, 3.642], [2.067, 9.23, 7.385], [2.456, 5.092, 0.708]]}}, "run_times": ["melt and quench on the learned potential PET-MAD-S 1.6 (with VASP's single points, to correct its pressure), 6 runs (99 to 104 atoms): 5,234 to 5,601 s each on 4 vCPUs (Intel Xeon).", "r²SCAN+rVV10 relaxation in VASP, 6 runs (99 to 104 atoms): 271 to 481 s each on 16 vCPUs (AMD EPYC).", "r²SCAN response to a field in VASP, 4 runs (99 to 104 atoms): 758 to 965 s each on 16 vCPUs (AMD EPYC).", "r²SCAN+rVV10 force constants in VASP, 4 runs (99 to 104 atoms): 463 to 754 s each on 16 vCPUs (AMD EPYC, Intel Xeon).", "r²SCAN+rVV10 elastic constants in VASP, 6 runs (99 to 104 atoms): 700 to 1,622 s each on 16 vCPUs (AMD EPYC).", "HSE06 levels in VASP, 4 runs (99 to 104 atoms): 129 to 225 s each on 16 vCPUs (AMD EPYC).", "r²SCAN optical spectrum in VASP, 4 runs (99 to 104 atoms): 483 to 590 s each on 16 vCPUs (AMD EPYC)."]}